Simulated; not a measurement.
{"formula": "UPuFeRu", "space_group": "F-43m", "property": "magnetic ground state among collinear orders", "method": {"name": "r²SCAN", "program": "dft", "known_error": "On compounds of Ce, Yb and the actinides in our tests, it told rightly whether a magnet has a net moment or is an antiferromagnet in 29 of 41, and gave moments to 30 of 43 that have no magnetic order."}, "notes": ["The moments are spins alone, and a site's is that within a sphere whose radius is about 0.4 of its atom's shortest bond.", "The values with spin–orbit coupling rest on a further run, with no atom moved and the spins started along c. All the others leave it out. A small change in an actinide's spin doesn't show that the coupling matters little.", "The polarisation is averaged over about 0.1 eV.", "Moments that are too large can reverse the polarisation's sign, as they do in iron.", "r²SCAN puts the magnetic metals Cr, Fe and Co too low in energy beside many of their compounds, so one that has been made can seem unstable, most of all where that element is among its competing phases.", "A partly filled 5f shell has several states in r²SCAN, and a calculation can end in one that is up to 0.1 eV per atom above the lowest, with another gap and another ranking of the magnetic orders. In our tests, r²SCAN's volumes for metals with moments on uranium, plutonium or americium ran from 6% too small to 15% too large.", "The moments on uranium and plutonium are the spins alone, without the orbital moment, which opposes the spin and is usually as large or larger. The real moments on uranium and plutonium, and their order, may be quite different, and in many such metals they vanish. With five 5f electrons plutonium's real moment is about 1 μB at most, and with six it is zero, so a larger spin here doesn't mean a larger real moment.", "The fillings of the 5f orbitals in these states weren't compared, so some of the difference between them may not be a coupling of the spins.", "In our tests r²SCAN made most magnetic metals' net moments too large, a few by over half. A weak moment can be several times too large, and even a large one may not be real."], "caution": "Some of these results are doubtful; see the notes after them.", "values": {"magnetic_order": "ferrimagnetic", "kind_of_order_is_decided_in_this_method": true, "net_moment_μB_per_formula_unit": 2.64, "magnetisation_T": 0.46, "site_moments_μB": {"U": 0.96, "Pu": 4.42, "Fe": -2.83, "Ru": -0.62}, "spin_polarisation_at_fermi_level_percent": 36, "with_spin_orbit": {"sizes_of_spin_moments_μB": {"U": 0.95, "Pu": 4.19, "Fe": 2.79, "Ru": 0.56}, "net_spin_moment_μB_per_formula_unit": 2.52}, "without_it_on_the_same_k_points": {"sizes_of_spin_moments_μB": {"U": 0.96, "Pu": 4.42, "Fe": 2.83, "Ru": 0.62}, "net_spin_moment_μB_per_formula_unit": 2.63}, "list_of_orders": [{"order": "the ground state's order (spins opposed in all of the Fe–Pu pairs at 2.78 Å, none of the Pu–Pu pairs at 4.54 Å and none of the Fe–Fe pairs at 4.54 Å)", "energy_meV_per_magnetic_atom": -235}, {"order": "spins opposed in 3/4 of the Fe–Pu pairs at 2.78 Å, half of the Pu–Pu pairs at 4.54 Å and half of the Fe–Fe pairs at 4.54 Å", "energy_meV_per_magnetic_atom": -138}, {"order": "spins opposed in half of the Fe–Pu pairs at 2.78 Å, 2/3 of the Pu–Pu pairs at 4.54 Å and none of the Fe–Fe pairs at 4.54 Å", "energy_meV_per_magnetic_atom": -105}, {"order": "parallel spins on Pu and Fe with U opposed", "energy_meV_per_magnetic_atom": 0}]}, "structure": {"cell": {"a": 6.444}, "sites": [["U", "4a", 0, 0, 0], ["Pu", "4c", 0.25, 0.25, 0.25], ["Fe", "4b", 0.5, 0.5, 0.5], ["Ru", "4d", 0.75, 0.75, 0.75]], "relaxed_in": "r²SCAN", "starting_structure": "a calculated one from the Alexandria database"}, "ground_state": {"method": "r²SCAN", "program": "dft", "energy_above_hull_meV_per_atom": 49}, "notes_on_the_results": {"notes": ["By their coarse meshes of k-points, the list's energies can be several meV off.", "Spins are opposed in all of the Fe–Pu pairs at 2.79 Å and in none of the Pu–U pairs at 2.79 Å.", "This is the lowest state found from eight collinear starts. The list's distances and energies, per U or Pu or Fe atom, are from rougher runs with fewer k-points, on the structure relaxed from parallel spins. With the two compared states relaxed and with the full k-points, this state lies 236 meV per U or Pu or Fe atom below the state whose large Pu and Fe spins are parallel. The list leaves out further states, from −56 up.", "DFT can miss strong correlation in the 5f bands of uranium and plutonium, so the real states at the Fermi level may be quite different.", "Spin–orbit coupling takes the ground state's density of states at the Fermi level from 0.88 to 1.06 per eV per atom. So large a change may come from a sharp peak, and is then unreliable."]}}